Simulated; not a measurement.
{"formula": "Ba2Mg3F10", "space_group": "C2/m", "property": "point defect", "of": {"defect": "Al on Mg's site", "site": ["Mg", "4i", 0.3227, 0, 0.984]}, "method": {"name": "HSE06 supercell at one k-point, with the atoms held where r²SCAN left them after a search in PBEsol, and corrected for its size", "program": "VASP 6.6.1, with our DFT code for the band gap and the permittivities, and pydefect 0.10.1 for the correction", "known_error": "Twenty donors' levels were 0.13 eV from measured ones on average, but the eight deeper than 0.1 eV were 0.3 off and the worst 1.2."}, "notes": ["Only the nearest neighbours are listed, so longer bonds may be left out.", "The remaining notes are on the crystal's structure and ground state.", "The gap of a halide in r²SCAN is typically 25 to 35% too narrow, by our tests."], "caution": "Some of these results are doubtful; see the notes after them.", "values": {"host_band_gap_eV": 9.49, "stable_charges": [1, -1], "transition_levels": [{"charges": "+1/-1", "above_valence_band_eV": 8.4, "below_conduction_band_eV": 1.08}]}, "structure": {"cell": {"a": 18.487, "b": 5.931, "c": 7.783, "beta": 112}, "sites": [["Ba", "4i", 0.1143, 0, 0.7203], ["Ba", "4i", 0.2172, 0, 0.3154], ["Mg", "4g", 0, 0.2465, 0], ["Mg", "4i", 0.3227, 0, 0.984], ["Mg", "4i", 0.4262, 0, 0.5456], ["F", "4e", 0.25, 0.25, 0], ["F", "4h", 0, 0.2805, 0.5], ["F", "4i", 0.0168, 0, 0.1801], ["F", "4i", 0.2634, 0, 0.7195], ["F", "4i", 0.3664, 0, 0.2566], ["F", "4i", 0.4781, 0, 0.8179], ["F", "8j", 0.1107, 0.2473, 0.0263], ["F", "8j", 0.148, 0.262, 0.4736]], "relaxed_in": "r²SCAN", "starting_structure": "a calculated one from the Materials Project"}, "ground_state": {"method": "r²SCAN", "program": "our DFT code", "energy_above_hull_meV_per_atom": 0, "magnetic_order": "none"}, "notes_on_the_results": {"notes": ["Charges from +1 to −1 were calculated, in a supercell of 60 atoms whose images lie 9.7 Å apart. There, at one mean-value k-point, away from Γ, VASP relaxed 14 defect structures with PBEsol, and then, with r²SCAN, the best at each charge that the defect held. A relaxation stops, often at its first step in the second functional, once it is predicted to gain under 4 meV more in the first or 8 meV in the second, and that gain is counted. One that runs out of steps may have up to 50 meV left. The size correction (after Kumagai and Oba) uses a static permittivity of 8.7 to 11.4 by axis. Of three sites it is on the one that is lowest at a charge of +1, by 0.13 and 0.15 eV in PBEsol. Its other charges were started only there, and on another site its levels may differ.", "VASP then ran HSE06 on three of the defect's structures and on the perfect cell, with the atoms held. Those are the states that were stable in r²SCAN or might become so, and the hybrid hasn't tested any other charge. The valence-band top is the perfect cell's highest level, moved by r²SCAN's step from its k-point to the true top, and the gap of 9.5 eV is HSE06's by our DFT code.", "As the Fermi level rises through the gap, the defect's charge goes from +1 to −1. (+1/−1) lies 8.40 eV above the valence-band top and 1.08 eV below the conduction-band bottom. It takes more than one electron at once (negative U), and there the charge 0 lies 0.39 eV higher.", "Counting from the valence-band top, the study from r²SCAN's energies, in the same gap, has (+1/0) at 7.86 eV; (0/−1) unsettled at 9.08 eV. That study's energy at a charge of 0 isn't plain r²SCAN's, whose self-interaction tends to spread a carrier. The trapped electron's energy is taken from its orbital, as calculated in the same structure without that carrier. Not all of that study's levels are settled.", "At a charge of +1, it has 6 F at 1.77 to 1.87 Å, where Mg had 6 F at 1.94 to 2.04 Å. At a charge of −1, it has 4 F at 1.91 to 2.08 Å, where Mg had 6 F at 1.94 to 2.04 Å (of which 2 F are now 2.45 to 2.55 Å away), and 2 F atoms have moved 0.9 to 1.0 Å off their sites.", "With self-interaction taken out, the study in r²SCAN traps an electron 1.63 eV from the conduction-band bottom, at a charge of 0. Methods can differ by half an eV or more on such a carrier, even on one structure.", "HSE06 often makes so wide a gap too narrow, by a few tenths of an eV or, in the widest, by over 2 eV, so levels may lie further from one edge or both than is given, and one just inside the true gap may be missed."]}, "run_times": {"this_property": ["Our DFT code, r²SCAN single point (30 atoms, 24 k-points): 8 s on 16 vCPUs (Intel Xeon).", "Our DFT code, HSE06 single point with band energies (30 atoms, 16 k-points, bands at 1 k-point): 2.1 min on 16 vCPUs (AMD EPYC).", "Our DFT code, r²SCAN single point with band energies (30 atoms, 48 k-points, bands at 4 k-points): 13 s on 16 vCPUs (AMD EPYC).", "Our DFT code, r²SCAN DFPT Γ-point phonons, permittivity and Born charges with their ground state (30 atoms, 24 k-points, further k-points of its own for the field's response): 5 s on one H100 GPU.", "pydefect, finite-size charge corrections, 21 runs: 2 to 3 s each on 4 vCPUs, summing to 49 s.", "Its runs, timed or not, include those on the perfect crystal, and the semilocal search for the defect's structures."]}}